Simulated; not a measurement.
{"formula": "Bi3B5O12", "space_group": "Pnma", "property": "point defect", "of": {"defect": "Bi vacancy", "site": ["Bi", "4c", 0.0374, 0.25, 0.1857]}, "method": {"name": "r²SCAN+rVV10 supercell at one k-point, searched from several starting structures in PBEsol, corrected for its size, and set against HSE06's band edges", "program": "VASP 6.6.1, with our DFT code for the band edges and the permittivity, and pydefect 0.10.1 for the correction", "known_error": "This sort of defect wasn't checked systematically, but donors' levels deeper than 0.1 eV were 0.4 eV from measured ones on average, and anion vacancies' 0.6 eV, and localised holes were up to 0.8 eV too deep; formation energies were 0.5 eV off for Schottky and Frenkel pairs, nearly all in halides, and a like calculation of neutral oxygen vacancies was 0.8 eV off."}, "notes": ["Charges from +1 to −3 were calculated, in a supercell of 160 atoms whose images lie 10.1 Å apart. There, at one mean-value k-point, away from Γ, VASP relaxed 29 defect structures with PBEsol, and then, with r²SCAN+rVV10, the best at each charge that the defect held. A relaxation stops, often at its first step in the second functional, once it is predicted to gain under 4 meV more in the first or 8 meV in the second, and that gain is counted. One that runs out of steps may have up to 50 meV left. The size correction (after Kumagai and Oba) uses a static permittivity of 9.3 to 16.3 by axis. Of two sites it is on the one that is lowest at a charge of −3, by 1.26 eV in PBEsol. Its other charges were started only there, and on another site its levels may differ.", "At a charge of −1 or above, the vacancy's holes can bond the anions around it in many ways. So further starting structures brought those anions together, or moved one towards the empty site. The most promising new structures, if any, were also relaxed in r²SCAN+rVV10, and count where it finds them clearly lower. A still lower one isn't ruled out.", "Only the nearest neighbours are listed, so longer bonds may be left out. In such a compound of Bi, HSE06's gap may be too wide as well as too narrow, and the levels' depths err with it. The edges' error also passes into the formation energies of charged states, and of those with a shallow or localised carrier.", "The remaining notes are on the crystal's structure and ground state.", "Without spin–orbit coupling, a wide gap in r²SCAN+rVV10 of an oxide of Bi is typically within about 10% of the measured edge of absorption.", "With spin–orbit coupling a gap in r²SCAN+rVV10 is usually too narrow, so it needn't be nearer the real one than the gap without."], "caution": "Some of these results are doubtful; see the notes after them.", "values": {"host_band_gap_eV": 4.7, "stable_charges": null, "transition_levels": [{"charges": "+1/0", "above_valence_band_eV": 0.94, "below_conduction_band_eV": 3.76}, {"charges": "0/-1", "above_valence_band_eV": null, "below_conduction_band_eV": null}, {"charges": "-1/-2", "above_valence_band_eV": null, "below_conduction_band_eV": null}, {"charges": "-2/-3", "above_valence_band_eV": 1.28, "below_conduction_band_eV": 3.42, "kind": "hole localised at the defect"}], "formation_energy_with_fermi_level_at_valence_band_top_eV": {"+1": 4.33, "0": 5.28, "-1": null, "-2": 7.29, "-3": 8.57}, "formation_energy_with_fermi_level_in_mid_gap_eV": 1.53, "growth_for_these_energies": {"favours_the_defect": "most", "chemical_potentials_from_elements_at_0_K_eV": {"Bi": -1.88}, "in_equilibrium_with": ["the phases into which the crystal would decompose, in its place", "O₂ gas at 1000 K and 1 bar", "solid BiB₃O₆ from the Materials Project", "solid Bi₄B₆O₁₅ from the Materials Project"]}, "opposite_growth": {"chemical_potentials_from_elements_at_0_K_eV": {"Bi": 0.0}, "in_equilibrium_with": ["the phases into which the crystal would decompose, in its place", "elemental Bi"], "adds_to_formation_energy_eV": 1.88}, "unpaired_electrons": {"+1": 0, "0": 1, "-1": 0, "-2": 1, "-3": 0}, "capture_of_a_carrier": {"charge_before": -2, "captures": "electron", "zero_phonon_line_eV": 3.42, "relaxation_energy_eV": 1.37, "mean_phonon_energy_meV": 73, "huang_rhys_factor": 18.8, "classical_barrier_to_nonradiative_capture_eV": 0.77, "emission_peak_if_radiative_eV": 2.05, "emission_width_at_300_K_eV": 0.79}}, "structure": {"cell": {"a": 6.524, "b": 7.714, "c": 18.446}, "sites": [["Bi", "4c", 0.0374, 0.25, 0.1857], ["Bi", "8d", 0.0136, 0.5149, 0.5968], ["B", "4c", 0.2043, 0.25, 0.9888], ["B", "4c", 0.3315, 0.25, 0.4812], ["B", "4c", 0.4352, 0.25, 0.6109], ["B", "8d", 0.1285, 0.5954, 0.2313], ["O", "4c", 0.0291, 0.25, 0.0405], ["O", "4c", 0.1378, 0.25, 0.9141], ["O", "4c", 0.1849, 0.25, 0.4265], ["O", "4c", 0.276, 0.25, 0.5532], ["O", "4c", 0.3399, 0.25, 0.1476], ["O", "4c", 0.3789, 0.25, 0.7692], ["O", "8d", 0.1126, 0.5932, 0.1569], ["O", "8d", 0.1488, 0.057, 0.2666], ["O", "8d", 0.1739, 0.5914, 0.5011]], "relaxed_in": "r²SCAN+rVV10", "starting_structure": "a calculated one from the Materials Project"}, "ground_state": {"method": "r²SCAN+rVV10", "program": "our DFT code", "energy_above_hull_meV_per_atom": 16, "magnetic_order": "none"}, "notes_on_the_results": {"notes": ["Aligned by the mean electrostatic potential, HSE06's valence-band top lies 0.57 eV below r²SCAN+rVV10's, and its conduction-band bottom 0.31 eV above r²SCAN+rVV10's, whose gap is 3.82 eV with the supercell's settings. These values leave out spin–orbit coupling, which narrows the ground state's gap by 0.42 eV. Unless it is said below, a deep level stays put while those edges move, so its depth changes by that edge's shift.", "At the level (−2/−3) the hole is localised on a pair of O that were 2.44 Å apart. Its energy is taken from the orbital that it empties, in the distorted cell with that orbital filled, since r²SCAN would spread it out, and moves with the valence-band top from r²SCAN to HSE06.", "At a charge of −3, its 3 nearest O (at first 2.09 to 2.23 Å away) move by 0.1 to 0.3 Å outwards. At a charge of 0, with one unpaired electron and 80% of the atoms' spin on two O, one O atom nearby moves 1.4 Å, and then has 1 O at 1.40 Å. At a charge of +1, one O atom nearby moves 2.7 Å, into the empty site, and then has 1 B at 1.43 Å and 1 O at 1.48 Å, while one other O atom moves 1.9 Å towards the site, and 3 atoms have between them formed 2 O–O bonds of 1.48 Å. At a charge of −2 the defect has the localised hole. It is shared by two O, which close from 2.44 to 2.19 Å and hold 46% of its orbital each.", "At a charge of −1 it or the atoms near it can rearrange, but the best such structure that was found misses being stable by 0.21 eV where it comes nearest: one O atom nearby moves 1.0 Å, and then has 1 O at 1.49 Å, while 2 other O atoms move 0.6 to 0.7 Å.", "These energies put the crystal 16 meV per atom above its competing phases of other formulas, which is within the functional's error, so it is taken as level with them, which narrows the chemical potentials' range or fixes them.", "At a charge of −2 the defect can capture an electron from the conduction-band bottom, which frees 3.42 eV. The atoms then move, by 4.3 amu^½ Å in mass-weighted distance, and give 1.37 eV to phonons, so the emission peaks at 2.05 eV. Of that relaxation, 0.19 eV is the correction for the cell's size, mostly for the ions' polarisation beyond it. The motion and its forces are only those within the cell. By the forces that set off that motion, the phonons' mean energy is 73 meV, and so the Huang–Rhys factor is 19. That makes the band 0.74 eV wide at half its height in the cold, and 0.79 eV at 300 K. The two states' parabolas cross 0.77 eV up, which is the classical barrier to capture without light. Any error in HSE06's gap passes into these energies. Stiff modes rule the phonons' mean energy, so the Huang–Rhys factor is a lower bound. The electron is taken from its band's edge, though by this method it first traps itself in this crystal, by 0.66 eV, which would lower the zero-phonon line by as much. In our tests in GaN, this method's emission peaks were 0.15 to 0.9 eV too low.", "The closed shell at a charge of −1 came out unstable beside a stable open one, from whose structure it wasn't started. So a lower form or spin of it may have been missed, and its energy and levels aren't settled. By this method a hole also traps itself in the perfect crystal, by 0.62 eV, so no more than the rest of its depth binds it to the defect.", "These numbers aren't settled, and are only for information. The charges that came out stable are +1, 0, −2 and −3. With the Fermi level at the valence-band top, the formation energy came out at 6.50 eV at a charge of −1. Counted from the valence-band top, the runs put the level (0/−2) at 1.01 eV.", "O₂ is taken as no richer than at 1000 K and 1 bar, and all else is at 0 K. With the Fermi level less than 1.84 eV below the conduction-band bottom its energy is below zero, so it would form until it had pushed the Fermi level back.", "The remaining notes are on the crystal's structure and ground state.", "The ground state's band edges weren't searched for again with spin–orbit coupling, so its gap with that may be too wide."]}, "run_times": {"this_property": ["Our DFT code, r²SCAN single point, 2 runs (80 atoms): 17 s (12 k-points) and 36 s (48 k-points) on 16 vCPUs (AMD EPYC).", "Our DFT code, r²SCAN single point with band energies, 3 runs (80 atoms, 12 k-points): from 23 s (bands at 7 k-points) to 51 s (bands at 22 k-points) on 16 vCPUs, summing to 1.7 min.", "Our DFT code, HSE06 single point with band energies (80 atoms, 9 k-points, bands at 5 k-points): 8.7 min on 32 vCPUs (AMD EPYC).", "Our DFT code, r²SCAN single point with band energies (80 atoms, 30 k-points, bands at 4 k-points): 28 s on 16 vCPUs (Intel Xeon Platinum 8375C).", "Our DFT code, r²SCAN DFPT Γ-point phonons, permittivity and Born charges with their ground state (80 atoms, 12 k-points, further k-points of its own for the field's response): 4.8 min on 16 vCPUs (AMD EPYC).", "pydefect, finite-size charge corrections, 41 runs: 2 to 15 s each on 4 vCPUs, summing to 2.2 min.", "Its runs, timed or not, include those on the perfect crystal, and any on an element, but not those behind its hull of competing phases."]}}